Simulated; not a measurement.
{"formula": "Rb4TiO4", "space_group": "P-1", "property": "spin–orbit splittings at the band edges", "method": {"name": "r²SCAN with spin–orbit coupling", "program": "dft", "known_error": "In our tests on 11 semiconductors with no atom heavier than tellurium, r²SCAN's split-off energies were typically 5% under the measured ones (in Carrier and Wei, arXiv:cond-mat/0403409), while its gaps are usually too narrow, and its spin splittings have had only one test against measurement (Sakano et al., arXiv:1205.3005)."}, "notes": ["The bands, and so the gap, were made self-consistent with spin–orbit coupling, with no atom moved.", "The crystal has an inversion, which with time reversal keeps every level twofold, so no band's spins are split.", "Coordinates of k are in the reciprocal axes of the conventional cell.", "The remaining notes are on the crystal's structure and ground state.", "In a wide-gap oxide of Ti, V, Nb, Ta, Mo or W, the gap in r²SCAN is typically 0 to 15% below the measured edge of absorption, by our tests."], "structure": {"cell": {"a": 6.692, "b": 6.737, "c": 9.86, "alpha": 72.07, "beta": 79.43, "gamma": 66.09}, "sites": [["Rb", "2i", 0.2165, 0.4647, 0.1251], ["Rb", "2i", 0.2439, 0.2675, 0.5353], ["Rb", "2i", 0.2491, 0.9116, 0.3437], ["Rb", "2i", 0.2792, 0.007, 0.9395], ["Ti", "2i", 0.2662, 0.6571, 0.7477], ["O", "2i", 0.0522, 0.7911, 0.8722], ["O", "2i", 0.1207, 0.6685, 0.6035], ["O", "2i", 0.431, 0.3682, 0.8419], ["O", "2i", 0.4419, 0.8224, 0.6865]], "relaxed_in": "r²SCAN", "starting_structure": "a calculated one from the Materials Project"}, "values": {"r²SCAN_gap_without_the_coupling_eV": 3.43, "r²SCAN_gap_with_the_coupling_eV": 3.43, "valence_top_at": "zone-boundary point k = (0.5, 0.5, 0)", "conduction_bottom_at": "Γ", "valence_spin_splitting_meV": 0, "valence_spin_splitting_coefficient_α_eV_Å": 0, "conduction_spin_splitting_meV": 0, "conduction_spin_splitting_coefficient_α_eV_Å": 0}, "ground_state": {"method": "r²SCAN", "program": "dft", "energy_above_hull_meV_per_atom": 0, "magnetic_order": "none"}, "notes_on_the_results": {"notes": ["Without the coupling, neither edge is a threefold level that lies clear of the other bands, so no split-off energy is given."]}, "run_times": {"this_property": ["r²SCAN+SOC single point with band energies (18 atoms, 24 k-points, with a search for the band edges over many further k-points): 12 s on 16 vCPUs (AMD EPYC)."]}}